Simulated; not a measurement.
{"formula": "NdYbS3", "space_group": "Cmcm", "property": "lattice thermal conductivity", "of": {"temperature_K": 300}, "method": {"name": "the phonons' Boltzmann equation with three-phonon, four-phonon and isotope scattering but none by electrons or spins, and wave-like tunnelling between branches, on forces from r²SCAN", "program": "Our DFT code, phono3py 4.13 and FourPhonon 1.3, with our own scripts for the force constants", "known_error": "In our test on six metals, against the lattice's part in published calculations that have the electrons' scattering, three came within 15% and three were about 2 to 4 times too high, and four carbides and nitrides that we checked for their high values were 4 to 9 times too high."}, "notes": ["The crystal is taken as perfectly ordered, and any mixing of its elements on one kind of site, as in a solid solution, would usually lower the conductivity, and greatly if their masses differ widely.", "The conductivity is a mean over directions, for the perfect lattice as it is at 0 K, whether or not that survives to this temperature.", "The force constants were fitted to the forces in 64 randomly displaced supercells, without the long-range forces of Born charges, which need a gap.", "In r²SCAN the crystal has no gap, or one of under 0.1 eV. Heat that electrons carry, which is most of a good metal's, is left out, and so is their scattering of phonons. In our test, InAs, InSb and black phosphorus, whose calculated gaps are under 0.1 eV, came within 13% of their measured conductivities. Cu, TiC and θ-TaN came within 15% of the lattice's part in published calculations that have that scattering, but W was 4 times as high. Al was about 2 to 3.5 times as high as published even without it. TiN, HfN, TaC and NbC, which were checked for their high values, were 4 to 9 times as high as published lattice parts.", "The strongest bonds set the cubic forces' share, which says little of a loosely held atom.", "The carriers' medians are weighted by the heat that each mode carries, and that of the free path needn't be the product of the other two. These medians follow whichever modes still carry the heat, so more scattering can raise them.", "The carriers' speed along a direction is only its part that way, and the figures that name no direction are of the mean.", "Branches are counted from the lowest at each wavevector.", "The phonons' mesh has 1,050 wavevectors, and a listed mode's share of the heat is that of all its equivalent wavevectors together. The modes nearest Γ also stand for the longer waves that the mesh misses, so their shares, and those of the lowest frequencies, depend on the mesh.", "Tunnelling between branches is in the conductivity, and is left out of the shares of the heat and of the medians.", "The 4f levels of Nd, which scatter phonons and hold heat in a real crystal, are left out.", "An element's sites are numbered in the order in which the structure lists them.", "The heat capacity and the diffusivity too are the vibrations' alone.", "The supercells' electrons are smeared by 0.2 eV, which weakens any anomaly that comes from the Fermi surface.", "Wavevectors q are in the reciprocal axes of the conventional cell. After ≡ comes the shortest equivalent one.", "Our tests of these vibrations against measurement had no crystal with a partly filled 4f shell in the core.", "The values leave out spin–orbit coupling.", "The remaining notes are on the crystal's structure and ground state.", "Nd is calculated as trivalent, with its 4f electrons held in the core, so their moment and levels are left out. Its PAW file is pslibrary's, regenerated with an added f projector that was set by agreement with VASP.", "r²SCAN binds trivalent Yb too weakly, by about 0.6 eV for each Yb atom beyond its usual error, and divalent YbCl₂ by 0.4, in our tests against measurement. It also puts Yb's filled 4f levels too high, which narrows the gap of a compound of divalent Yb or closes it.", "The ground state's values with spin–orbit coupling are our DFT code's without it, plus the changes that VASP finds in r²SCAN, since our DFT code can't add it with our PAW files that hold 4f electrons in the core.", "r²SCAN can give a metal moments that are too large, or that the real one lacks, and can choose the wrong order."], "caution": "Some of these results are doubtful; see the notes after them.", "structure": {"cell": {"a": 3.894, "b": 12.595, "c": 9.509}, "sites": [["Nd", "4c", 0, 0.2526, 0.25], ["Yb", "4a", 0, 0, 0], ["S", "4c", 0, 0.9128, 0.25], ["S", "8f", 0, 0.3569, 0.5654]], "relaxed_in": "r²SCAN", "starting_structure": "a calculated one from the Materials Project"}, "values": {"conductivity_W_per_m_K": 2.6, "conductivity_by_axis_W_per_m_K": {"a": 4.1, "b": 2.0, "c": 1.8}, "isotopically_pure_conductivity_W_per_m_K": 2.7, "conductivity_in_100_nm_grains_W_per_m_K": 1.9, "conductivity_by_axis_within_one_100_nm_grain_W_per_m_K": {"a": 3.0, "b": 1.2, "c": 1.4}, "frequency_below_which_heat_is_carried_in_100_nm_grains_cm-1": {"50%": 65, "90%": 144}, "percent_of_heat_by_the_lowest_three_branches_in_100_nm_grains": 49, "lattice_thermal_diffusivity_mm2_per_s": 1.6, "isochoric_heat_capacity_MJ_per_m3_K": 1.66, "heat_carriers": {"median_free_path_nm": 19, "median_speed_km_per_s": 2.1, "median_lifetime_ps": 9.5, "percent_of_heat_capacity_that_carries_half_the_heat": 1.3}, "heat_carriers_along_the_best_direction": {"median_speed_km_per_s": 1.8, "median_lifetime_ps": 8.3, "percent_of_heat_capacity_that_carries_half_the_heat": 1.2}, "heat_carriers_along_the_worst_direction": {"median_speed_km_per_s": 1.3, "median_lifetime_ps": 8.1, "percent_of_heat_capacity_that_carries_half_the_heat": 1.0}, "frequency_below_which_heat_is_carried_cm-1": {"50%": 48, "90%": 124}, "percent_of_heat_by_frequency_cm-1": {"0 to 25": 22, "25 to 50": 30, "50 to 75": 18, "75 to 100": 14, "100 to 125": 7, "125 to 150": 3, "150 to 175": 1, "175 to 200": 0, "200 to 225": 2, "over 225": 4}, "percent_of_heat_by_branch": {"1": 16, "2": 20, "3": 26, "4": 4, "5": 6, "6": 4, "7 to 30": 24}, "modes_that_carry_the_most_heat": [{"branch": 3, "at": "q = (0, 1/5, 0)", "equivalent_wavevectors": 2, "frequency_cm-1": 21, "speed_km_per_s": 3.9, "lifetime_ps": 130, "percent_of_heat": 5.1}, {"branch": 3, "at": "q = (1/15, 0, 0)", "equivalent_wavevectors": 2, "frequency_cm-1": 29, "speed_km_per_s": 5.0, "lifetime_ps": 60, "percent_of_heat": 4.1}, {"branch": 2, "at": "q = (1/15, 1/5, 0)", "equivalent_wavevectors": 4, "frequency_cm-1": 20, "speed_km_per_s": 2.5, "lifetime_ps": 120, "percent_of_heat": 3.1}, {"branch": 3, "at": "q = (1/15, 0, 1/7)", "equivalent_wavevectors": 4, "frequency_cm-1": 35, "speed_km_per_s": 4.5, "lifetime_ps": 27, "percent_of_heat": 2.4}, {"branch": 3, "at": "q = (0, 0, 1/7)", "equivalent_wavevectors": 2, "frequency_cm-1": 22, "speed_km_per_s": 4.3, "lifetime_ps": 52, "percent_of_heat": 2.2}, {"branch": 3, "at": "q = (1/15, 1/5, 0)", "equivalent_wavevectors": 4, "frequency_cm-1": 36, "speed_km_per_s": 4.5, "lifetime_ps": 22, "percent_of_heat": 2.0}, {"branch": 3, "at": "q = (1/15, 1/5, 1/7)", "equivalent_wavevectors": 8, "frequency_cm-1": 41, "speed_km_per_s": 4.1, "lifetime_ps": 14, "percent_of_heat": 1.7}, {"branch": 2, "at": "q = (1/15, 0, 1/7)", "equivalent_wavevectors": 4, "frequency_cm-1": 21, "speed_km_per_s": 2.7, "lifetime_ps": 48, "percent_of_heat": 1.5}], "heat_capacity_weighted_anharmonic_linewidth_percent_of_frequency": 1.9, "cubic_forces_at_classical_thermal_displacements_percent_of_harmonic": 18, "four_phonon_percent_of_heat_carrying_phonons_scattering": 10, "tunnelling_percent_of_conductivity": 4}, "ground_state": {"method": "r²SCAN", "program": "our DFT code", "energy_above_hull_meV_per_atom": 19, "magnetic_order_without_the_4f_moments_of_Nd": "antiferromagnetic"}, "notes_on_the_results": {"notes": ["The forces are those of the antiferromagnetic state that was calculated, at 0 K. Its spins then have less symmetry than the crystal, so the fit averages the force constants over their domains, and misses the harmonic forces by 1.6%. Heat that the spins carry is left out, and so is their scattering of phonons. That scattering would lower the lattice's part, above all where the spins are disordered.", "The conductivity would be 12% higher without four-phonon scattering, and 3% lower in the relaxation-time approximation.", "Our own correction for the longest sound waves, which phono3py's mesh samples poorly, gives 12% of the conductivity.", "The grains' walls are taken to scatter every phonon. The conductivity in grains includes 0.10 W/(m K) of tunnelling, which was calculated again with the walls' scattering added to the modes' widths. The values by axis within one grain include tunnelling.", "Tunnelling isn't calculated again for the mean values without four-phonon scattering and with one isotope of each element, but is held at 0.10 W/(m K).", "By the fitted force constants, the lowest optical mode at Γ is 58 cm⁻¹, moving the atoms mostly along a, with 90% of its kinetic energy on Yb and 10% on S (10% on S2); and the lowest mode of the waves that double the cell, at the zone-boundary point q = (1, 0, 0) ≡ (0, 1, 0), is 34 cm⁻¹, moving the atoms mostly along c, with 44% of its kinetic energy on Yb, 38% on Nd and 19% on S (16% on S2). Under 40 cm⁻¹ the fit can be off by tens of cm⁻¹, and can hide a weak instability. A mode can be low because its atoms are heavy, so these shares needn't show which atom is held most loosely.", "The fitted force constants give no imaginary phonon.", "Its stability wasn't tested further by a spectrum from frozen waves.", "The remaining notes are on the crystal's structure and ground state.", "With an open 4f shell on Yb, the crystal may really have a gap: in our tests r²SCAN left none in NaYbS₂, to which HSE06 gave 2.2 eV.", "Spin–orbit coupling takes the ground state's density of states at the Fermi level from 0.16 to 0.24 per eV per atom."]}, "run_times": {"this_property": ["Drawing of randomly displaced supercells: 1 s on 4 vCPUs (AMD EPYC).", "Our DFT code, r²SCAN single point, 67 runs (spin-polarised): from 2.2 min (60 atoms, 18 k-points) to 16 min (100 atoms, 18 k-points) on 16 vCPUs (AMD EPYC), summing to 6.5 h.", "Our DFT code, r²SCAN single point (100 atoms, 40 k-points, spin-polarised): 13 min on 32 vCPUs (AMD EPYC).", "phono3py and FourPhonon, phonon Boltzmann transport with three-phonon scattering and randomly sampled four-phonon processes, after a fit of force constants to given forces (10 atoms, 1,050 three-phonon q-points): 4.3 min on 16 vCPUs (AMD EPYC).", "Together these used 112 vCPU-hours."]}}